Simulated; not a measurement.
{"formula": "BaN", "space_group": "Cmmm", "property": "Bader charges", "method": {"name": "r²SCAN+rVV10, with Bader's analysis of the density", "program": "our DFT code", "known_error": "In our tests on over 100 crystals, our DFT code's and VASP's mean charges of an element differed by 0.01 e in the median, and by about 0.3 e at most, in perchlorates, where our DFT code's match a calculation with all the electrons."}, "notes": ["Sites are numbered by element in the order of the structure's list, and are given only where an element's atoms differ by 0.05 e or more.", "A Bader charge is not an oxidation state: in a salt it's usually smaller, and in an alloy it also counts how the atoms share the space.", "Our own script averages the atoms' charges, and gives any maximum of the density on a bond between two like atoms of a non-metal or metalloid to those atoms.", "Electrons between the atoms, as in an electride, count as an atom's unless the density has a maximum there."], "caution": "The crystal's structure or ground state is in some doubt; see the notes after the results.", "structure": {"cell": {"a": 5.793, "b": 6.612, "c": 5.507}, "sites": [["Ba", "2a", 0, 0, 0], ["Ba", "2c", 0.5, 0, 0.5], ["N", "4i", 0, 0.405, 0]], "relaxed_in": "r²SCAN+rVV10", "starting_structure": "a calculated one from the Alexandria database"}, "values": {"mean_charges_e": {"Ba": 0.89, "N": -0.83}, "charges_of_unlike_sites_e": {"Ba1": 1.06, "Ba2": 0.71}, "mean_basin_volumes_Å3": {"Ba": 36.2, "N": 15.4}, "electrons_outside_the_atoms_per_formula_unit": 0.05}, "ground_state": {"method": "r²SCAN+rVV10", "program": "our DFT code", "energy_above_hull_meV_per_atom": 114, "magnetic_order": "none"}, "notes_on_the_results": {"notes": ["The density has maxima away from the nuclei, whose 0.05 electrons per formula unit belong to no atom.", "The basins leave out 2% of the cell, where the density is under 0.001 electrons per bohr³ or belongs to no atom.", "The remaining notes are on the crystal's structure and ground state.", "Another structure of this formula, one built by analogy with a form of SrN, in space group C2/m, lies 91 meV per atom below the crystal."]}, "run_times": {"this_property": ["Our DFT code, r²SCAN+rVV10 single point with Bader charges (4 atoms, 2,016 k-points): 8 s on 16 vCPUs (Intel Xeon)."]}}